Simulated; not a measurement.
{"formula": "Nb14MoPt", "space_group": "P4/mmm", "property": "orbital make-up of the electronic states", "method": {"name": "r²SCAN, with Löwdin's projections of the states", "program": "our DFT code", "known_error": "In our tests on 61 crystals, our DFT code and VASP agreed within 0.05 eV on a centre and 1 point on a share nine times in ten, but another choice of orbitals often changes a share by 10 to 60% of itself, and typically moves a centre by 0.1 eV, or by 0.3 for an early metal's d and 0.7 for a metal's p."}, "notes": ["Our DFT code projects the states on free atoms' orbitals, made orthogonal by Löwdin's method, and our own script averages over energy, so counts and shares are approximate.", "A shell's centre is the mean energy of the middle 80% of its filled states, over all its element's atoms, and its marks are the means around their 10% and 90% points. Its count includes its share of the bonds, so a formally empty shell has one too.", "Energies are from the Fermi level, and states are counted down to −12 eV, or −17 for Nb 4d and Mo 4d. A shell may have gaps between its marks, so its centre is a mean and needn't be a level. Weight in a distant band can pull a mark far out, and the centre too.", "Densities of states are of both spins, and are converged to about 5%, except beside narrow peaks and in dips. Those at the Fermi level are averaged over about 0.1 eV, so beside a steep edge they take in its tail.", "The rest of the states lies in shells that aren't named, such as most elements' outer s, or in no orbital, as between the atoms. Most metals' empty p shells aren't projected on, so their neighbours' counts and shares take in part of that weight.", "These states are calculated without spin–orbit coupling, which would split Pt 5d."], "values": {"filled_shells": {"Nb 4d": {"electrons_per_atom": 4.2, "centre_eV": -1.77, "lower_mark_eV": -3.6, "upper_mark_eV": -0.4}, "Mo 4d": {"electrons_per_atom": 5.2, "centre_eV": -1.98, "lower_mark_eV": -3.4, "upper_mark_eV": -0.5}, "Pt 5d": {"electrons_per_atom": 8.7, "centre_eV": -4.18, "lower_mark_eV": -4.7, "upper_mark_eV": -2.1}}, "states_at_the_fermi_level_per_eV_per_atom": 0.87, "mean_states_per_eV_per_atom_in_ranges_from_the_fermi_level": {"−1.5 to 0 eV": 1.34, "−0.3 to 0 eV": 1.12, "0 to 0.3 eV": 0.75, "0 to 1.5 eV": 0.64}, "shares_at_the_fermi_level_percent": {"Nb 4d": 78, "Mo 4d": 5, "Pt 5d": 1, "the rest": 16}, "states_at_the_fermi_level_per_eV_per_atom_of_its_element": {"Nb 4d": 0.77, "Mo 4d": 0.69, "Pt 5d": 0.18}}, "structure": {"cell": {"a": 6.541, "c": 6.565}, "sites": [["Nb", "1a", 0, 0, 0], ["Nb", "1c", 0.5, 0.5, 0], ["Nb", "2e", 0, 0.5, 0.5], ["Nb", "2f", 0, 0.5, 0], ["Nb", "8r", 0.2474, 0.2474, 0.252], ["Mo", "1b", 0, 0, 0.5], ["Pt", "1d", 0.5, 0.5, 0.5]], "relaxed_in": "r²SCAN", "starting_structure": "a calculated one from the Alexandria database"}, "ground_state": {"method": "r²SCAN", "program": "our DFT code", "energy_above_hull_meV_per_atom": 0, "magnetic_order": "none"}, "notes_on_the_results": {"notes": ["Within 1.5 eV of the Fermi level the density of states, per eV and atom and averaged over about 0.1 eV, is highest (1.62) at −0.40 eV. It stays above half of that from −1.98 to +0.08 eV, which reaches beyond those 1.5 eV. Within 1.5 eV of the Fermi level it is lowest (0.51) at +1.30 eV."]}, "run_times": {"this_property": ["Our DFT code, r²SCAN single point with density of states (16 atoms, 6×6×6 k-mesh, 10×10×10 k-mesh for the density of states): 35 s on 16 vCPUs (AMD EPYC)."]}}